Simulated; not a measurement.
{"formula": "InAlAs2", "space_group": "R3m", "property": "barrier to an atom's migration", "of": {"atom": "As", "mechanism": "interstitial", "path": "the easiest that leads in all three directions"}, "method": {"name": "r²SCAN+rVV10 in a supercell, on paths from nudged elastic bands in the learned potential PET-MAD", "program": "The DFT code, with UPET 0.3.1 and ASE 3.30 for the paths", "known_error": "For insulators' own interstitials we have compared only four barriers with measurements, and plain r²SCAN was 0.2 to 0.4 eV too low for F in three fluorites, and 0.06 for Ag in AgBr; the highest of those barriers is about 1.0 eV."}, "notes": ["The barrier is the least energy, above the lowest form of one isolated interstitial, at which the hops that were found join into one network in three directions. The energy to make the interstitial, its binding to other defects, and zero-point motion are left out.", "The supercell has 64 atoms and repeats every 11.7 Å, with the crystal's lattice held. The supercell is neutral, but its interstitial may pass charge to the crystal's bands, and a real one may be charged.", "The potential's own figures, the hops' lengths and the size corrections come from structures that the learned potential PET-MAD relaxed and DFT didn't. The potential was trained on r²SCAN.", "Each energy has its own size correction, for the strain between the defect and its periodic copies, which the potential finds in a cell of 256 atoms.", "For such a defect a potential can be much farther from DFT than for a simple ion in a salt.", "An element's sites are numbered in the order in which the structure lists them.", "The search follows a limited number of forms and hops, and can miss a lower path.", "Fixed settings of the search for hops, unless a run says otherwise: BFGS relaxes the defect's forms to 0.015 eV/Å or for 150 steps, whichever comes first. Each hop is first relaxed halfway along, in up to 5 of the roomiest ways past the atoms in between. Only hops that may bear on a barrier, and a few more, get a band, by one of those ways. Another way gets one only if its middle lies below that band's top, so a lower way can be missed. A band starts with 5 to 9 images between its ends, and has springs of 1 eV/Å² and the improved tangent. FIRE moves it to 0.3 eV/Å or for 25 steps, and then, with its top image climbing and looser limits for the others, to 0.04 eV/Å or for 80 steps. A band that passes a resting place is split there. A top image that hasn't settled is then moved on its own, by BFGS. A hop is given up if its ends relax to other places, if over 0.12 eV/Å is left on its top image, or if an atom jumps over 2.2 Å between images. In a larger cell BFGS relaxes each form and saddle to 0.01 eV/Å or for 110 steps, with a saddle kept from moving along its unstable mode, or along its band if none is found. It counts as lost there if its fastest atom's distance to one of its 4 nearest neighbours changes by over 0.3 Å. Any band still running 120 minutes into the search is stopped, and so is any relaxation at 180 minutes.", "Fixed settings of the denser bands in PET-MAD: up to 12 hops that still have no saddle, and may decide the easiest path or the barrier that was asked for, get such bands from two starts, and keep the lower. Those have 7 to 35 images between their ends, whatever number the run has set, and springs of 5 eV/Å². FIRE moves them whole for up to 250 steps, and only then do their top images climb, by BFGS. They are given up 220 minutes into the search, and in this potential the search's other two limits on time are 180 minutes longer than usual.", "Fixed settings of DFT's correction of a hop: it takes up to 10 quasi-Newton steps, which start from the potential's force constants and move no atom over 0.2 Å. They end once the next is predicted to change the energy by under 0.02 eV, or 0.06 after the last that is allowed, and that change is added. A saddle whose first forces reach 0.15 eV/Å (rms) is also tested by a step off it, if any step is left."], "caution": "The crystal's structure or ground state is in some doubt; see the notes after the results.", "structure": {"cell": {"a": 4.149, "c": 20.368}, "sites": [["In", "3a", 0, 0, 0], ["Al", "3a", 0, 0, 0.4989], ["As", "3a", 0, 0, 0.1293], ["As", "3a", 0, 0, 0.6186]], "relaxed_in": "r²SCAN+rVV10", "starting_structure": "a guess, made by putting other elements into another crystal's structure, and relaxing or resizing it with learned potentials"}, "values": {"barrier_in_all_three_directions_eV": 1.32, "hops_calculated_in_DFT": [{"between": "form B and form C", "atoms_move_by_Å": [3.15, 2.69, 1.2], "saddle_above_the_lowest_form_eV": 1.32}], "neighbours_of_the_atom_that_moves_farthest": {"at_the_limiting_saddle": "2 In at 2.49 to 2.80 Å and 2 As at 2.52 to 2.74 Å", "nearest_other_atom_there": "Al at 2.79 Å", "nearest_In_there_had_they_not_moved": "2.11 to 2.66 Å", "nearest_In_when_it_is_on_its_lattice_site": "3 at 2.59 Å"}, "size_correction_in_the_barrier_eV": 0.01, "by_the_learned_potential_alone": {"barrier_in_all_three_directions_eV": 1.19, "energies_along_the_limiting_hop_without_size_correction_eV": [0.27, 0.79, 1.05, 0.9, 0.78, 1.03, 0.61, 0.89, 0.8, 1.18, 0.77, 0.4, 0.28], "limiting_hop_bows_by_Å": 0.9}}, "ground_state": {"method": "r²SCAN+rVV10", "program": "dft", "energy_above_hull_meV_per_atom": 25, "magnetic_order": "none"}, "notes_on_the_results": {"notes": ["As the potential relaxes it, without DFT, the interstitial can rest in several forms. Form A is a pair of As atoms 2.38 Å apart, in place of one on a site of As1. Form B, which is 0.22 eV higher, is at (0.07, 0.41, 0.51), with 1 Al at 2.32 Å and 2 As at 2.37 to 2.59 Å. Form C, which is 0.28 eV higher, is a pair of As atoms 2.39 Å apart, in place of one on a site of As1. Form D, which is 0.40 eV higher, is at (0.07, 0.15, 0.43), with 1 Al at 2.30 Å and 2 As at 2.49 Å.", "The path also needs 1 other kind of hop, with a lower saddle, which this calculation left to the potential.", "In the potential, and before any correction for the cell's size, the limiting hop has a resting place on the way, 0.56 eV below the saddle.", "The supercell's net moment is 1.0 μB with the interstitial at rest, and 1.0 at the saddle. Each was started from one pattern of spins, and other states of the spins or orbitals, which weren't searched, could shift the barrier.", "On the potential's interstitial and saddle, r²SCAN+rVV10 found forces of 0.10 eV/Å (rms). Relaxing them in r²SCAN+rVV10 moved atoms by up to 0.43 Å. That took 1 step for the interstitial and 6 steps for the saddle.", "Of 40 candidate hops, the potential has a finished band for 30. The search dropped 10 of the 40 beforehand, for lying over about 5 eV halfway or for sliding to another resting place. With no correction for the cell's size, it has the limiting hop's top at 1.18 eV. The lowest hops that this calculation left to the potential are one from form A to form B, in which 2 atoms move together, by 1.30 and 1.28 Å, with its top at 0.37 eV; one from form A to form A, of 1.82 Å along a, at 0.43 eV; one from form B to form C, in which 2 atoms move, but not in step, by 1.33 and 1.28 Å, at 0.46 eV.", "No barrier is given for the easiest path, since DFT didn't settle the saddle in 10 steps from the learned potential's structure.", "In the supercell the potential has 0.54 eV for the saddle that limits its own easiest path, and on the same structures, with no atom moved, a second potential, PET-OMat, has 0.48 eV.", "The remaining notes are on the crystal's structure and ground state.", "The crystal lies 25 meV per atom above another structure of this formula, one from Alexandria in space group I-42d.", "At its size, the gap in r²SCAN+rVV10 is typically 20 to 40% too narrow, by our tests, and can be under half the real one."]}, "run_times": {"this_property": ["The learned potential PET-MAD, relaxations and nudged elastic bands for an interstitial's hops, then single points of the smaller cell in PET-OMat (65 atoms, at least 30 paths, minima and saddles relaxed again with 257 atoms): 3.9 h on 16 vCPUs (AMD EPYC).", "The learned potential PET-MAD, finite-difference Hessian to precondition DFT's steps, 2 runs (65 atoms): 36 s each on 4 vCPUs (Intel Xeon).", "r²SCAN+rVV10 single point, 9 runs (65 atoms, 1 k-point, spin-polarised): 18 to 28 s each on 16 vCPUs (AMD EPYC), summing to 3.2 min.", "Together these used 63 vCPU-hours."]}}